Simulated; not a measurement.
{"formula": "CoGeRuO6", "space_group": "P-31c", "property": "phonon spectrum", "method": {"name": "harmonic phonons by finite displacements in r²SCAN+U", "program": "The DFT code for the forces and phonopy 4.13 for the interpolation, with our own scripts for the force constants and sums", "known_error": "In our tests on crystals that r²SCAN makes magnetic metals, the highest optical frequency at Γ, without any longitudinal shift, was typically 4% from the measured one and at worst 19% (12 crystals), but it gave a stable ferromagnet (hcp Co) a large imaginary mode in two programs."}, "notes": ["The force constants are from frozen waves at 4 distinct wavevectors, on a superlattice that is at least 9 Å across.", "The electrons are smeared by 0.15 eV, which weakens any anomaly that comes from the Fermi surface.", "On a superlattice under 10 Å across the displacements may be off by 5% or more, since it has few of the long waves on which they rest.", "The sums over the modes are given whether or not the crystal survives to each temperature, and leave out anharmonicity, thermal expansion, the electrons' part and the spins' part.", "The forces are those of its calculated ferrimagnetic order at 0 K.", "The k-points can move a metal's low modes far: in our tests a denser mesh raised one by half in one metal, and made a large imaginary one real in another.", "An instability that the Fermi surface causes between the calculated wavevectors could be missed, as could a weak one to a uniform strain.", "The Debye temperature is that of a Debye spectrum with the same mean frequency, and can lie far from the usual one, which rests on the sound waves.", "The dispersion's lines are in the reciprocal axes of the conventional cell, and run from Γ up to the wave that doubles the primitive cell. A point with * is interpolated, which is least sure for the lowest branches, and can make a real mode imaginary. On a superlattice under 10 Å across, a low mode with * can be off by half or more, as one was in our test of HfVGe.", "The remaining notes are on the crystal's structure and ground state.", "r²SCAN+U can choose the wrong magnetic order, or give one to a crystal that really has none."], "caution": "Some of these results are doubtful; see the notes after them.", "structure": {"cell": {"a": 4.956, "c": 8.634}, "sites": [["Co", "2b", 0, 0, 0], ["Ge", "2c", "1/3", "2/3", 0.25], ["Ru", "2d", "2/3", "1/3", 0.25], ["O", "12i", 0.0054, 0.3557, 0.1315]], "relaxed_in": "r²SCAN+U (U = 2.3 eV on Co)", "starting_structure": "a calculated one from the Alexandria database"}, "values": {"has_imaginary_modes": false, "highest_frequency_cm-1": 674, "optical_frequencies_at_gamma_cm-1": [100, 100, 130, 138, 153, 178, 178, 180, 183, 223, 223, 245, 245, 286, 286, 316, 319, 319, 320, 320, 332, 354, 354, 357, 357, 389, 417, 470, 470, 471, 471, 507, 507, 519, 527, 527, 529, 545, 545, 575, 575, 581, 600, 620, 624, 624, 641, 658, 658, 660, 667], "frequencies_at_zone_boundary_cm-1": {"A": [64, 64, 64, 64, 100, 100, 136, 136, 185, 185, 204, 204, 204, 204, 265, 265, 265, 265, 321, 321, 321, 321, 322, 322, 355, 355, 355, 355, 404, 404, 470, 470, 470, 470, 520, 520, 520, 520, 527, 527, 554, 554, 554, 554, 587, 587, 641, 641, 645, 645, 645, 645, 660, 660], "M": [107, 111, 118, 131, 136, 147, 155, 167, 176, 182, 192, 203, 218, 229, 245, 257, 259, 278, 279, 291, 299, 303, 314, 323, 337, 354, 357, 365, 413, 421, 447, 453, 469, 475, 510, 514, 518, 522, 533, 533, 540, 567, 573, 574, 586, 608, 611, 622, 640, 645, 645, 647, 652, 670], "L": [111, 111, 123, 123, 136, 136, 170, 170, 182, 182, 191, 191, 223, 223, 252, 252, 268, 268, 285, 285, 299, 299, 326, 326, 344, 344, 357, 357, 418, 418, 451, 451, 470, 470, 512, 512, 526, 526, 530, 530, 555, 555, 575, 575, 586, 586, 625, 625, 640, 640, 647, 647, 660, 660]}, "dispersion_cm-1": {"(ζ, 0, 0)": {"ζ = 0": [0, 0, 0, 100, 100, 130, 138, 153, 178, 178, 180, 183, 223, 223, 245, 245, 286, 286, 316, 319, 319, 320, 320, 332, 354, 354, 357, 357, 389, 417, 470, 470, 471, 471, 507, 507, 519, 527, 527, 529, 545, 545, 575, 575, 581, 601, 620, 624, 624, 641, 658, 658, 660, 667], "ζ = 1/4*": [68, 74, 110, 127, 133, 138, 139, 145, 179, 183, 194, 200, 201, 206, 246, 248, 278, 278, 290, 308, 313, 318, 323, 334, 342, 353, 357, 362, 403, 414, 460, 463, 472, 474, 502, 512, 514, 527, 530, 533, 544, 554, 571, 575, 584, 602, 619, 629, 633, 633, 650, 652, 656, 673], "ζ = 1/2": [107, 111, 118, 131, 136, 147, 155, 167, 176, 182, 192, 203, 218, 229, 245, 257, 259, 278, 279, 291, 299, 303, 314, 323, 337, 354, 357, 365, 413, 421, 447, 453, 469, 475, 510, 514, 518, 522, 533, 533, 540, 567, 573, 574, 586, 608, 611, 622, 640, 645, 645, 647, 652, 670]}, "(ζ, ζ, 0)": {"ζ = 0": [0, 0, 0, 100, 100, 130, 138, 153, 178, 178, 180, 183, 223, 223, 245, 245, 286, 286, 316, 319, 319, 320, 320, 332, 354, 354, 357, 357, 389, 417, 470, 470, 471, 471, 507, 507, 519, 527, 527, 529, 545, 545, 575, 575, 581, 601, 620, 624, 624, 641, 658, 658, 660, 667], "ζ = 1/3*": [119, 126, 126, 127, 140, 140, 164, 166, 166, 166, 206, 206, 230, 230, 251, 251, 260, 279, 279, 279, 301, 301, 325, 326, 329, 329, 361, 361, 415, 415, 453, 463, 477, 477, 505, 509, 515, 515, 525, 525, 559, 559, 574, 592, 596, 596, 614, 614, 644, 645, 645, 645, 659, 659], "ζ = 1/2": [107, 111, 118, 131, 136, 147, 155, 167, 176, 182, 192, 203, 218, 229, 245, 257, 259, 278, 279, 291, 299, 303, 314, 323, 337, 354, 357, 365, 413, 421, 447, 453, 469, 475, 510, 514, 518, 522, 533, 533, 540, 567, 573, 574, 586, 608, 611, 622, 640, 645, 645, 647, 652, 670]}, "(0, 0, ζ)": {"ζ = 0": [0, 0, 0, 100, 100, 130, 138, 153, 178, 178, 180, 183, 223, 223, 245, 245, 286, 286, 316, 319, 319, 320, 320, 332, 354, 354, 357, 357, 389, 417, 470, 470, 471, 471, 507, 507, 519, 527, 527, 529, 545, 545, 575, 575, 581, 601, 620, 624, 624, 641, 658, 658, 660, 667], "ζ = 1/4*": [33, 33, 54, 89, 89, 130, 137, 139, 183, 184, 187, 187, 218, 218, 251, 251, 279, 279, 317, 320, 320, 321, 321, 329, 354, 354, 356, 356, 394, 413, 468, 468, 473, 473, 511, 511, 522, 526, 526, 529, 547, 547, 567, 567, 582, 595, 629, 632, 632, 643, 654, 654, 660, 665], "ζ = 1/2": [64, 64, 64, 64, 100, 100, 136, 136, 185, 185, 204, 204, 204, 204, 265, 265, 265, 265, 321, 321, 321, 321, 322, 322, 355, 355, 355, 355, 404, 404, 470, 470, 470, 470, 520, 520, 520, 520, 527, 527, 554, 554, 554, 554, 587, 587, 641, 641, 645, 645, 645, 645, 660, 660]}}, "density_of_states": {"bin_width_cm-1": 40, "percent_of_modes": [0, 1, 5, 7, 9, 4, 7, 8, 10, 2, 3, 7, 6, 9, 7, 6, 9]}, "mean_frequency_cm-1": 387, "mean_frequency_by_element_cm-1": {"Co": 191, "Ge": 245, "Ru": 261, "O": 464}, "debye_temperature_of_the_mean_frequency_K": 742, "widest_gap_cm-1": 23, "branch_groups": [{"branches": 28, "range_cm-1": [0, 366], "kinetic_energy_percent": {"O": 42, "Co": 21, "Ge": 19, "Ru": 18}}, {"branches": 2, "range_cm-1": [389, 429], "kinetic_energy_percent": {"O": 97}}, {"branches": 4, "range_cm-1": [446, 478], "kinetic_energy_percent": {"O": 96}}, {"branches": 20, "range_cm-1": [495, 674], "kinetic_energy_percent": {"O": 92}}], "zero_point_energy_meV_per_atom": 71.9, "vibrational_free_energy_meV_per_atom": {"50 K": 72, "100 K": 71, "200 K": 64, "298 K": 50, "600 K": -27, "1000 K": -184}, "vibrational_entropy_J_per_K_mol_atoms": {"50 K": 0.7, "100 K": 3.3, "200 K": 10.2, "298 K": 16.7, "600 K": 31.4, "1000 K": 43.5}, "isochoric_heat_capacity_J_per_K_mol_atoms": {"50 K": 1.9, "100 K": 6.3, "200 K": 14.0, "298 K": 18.4, "600 K": 22.9, "1000 K": 24.2}, "isochoric_specific_heat_at_298_K_J_per_g_K": 0.504, "mean_on_site_force_constant_N_per_m": {"Co": 138, "Ge": 336, "Ru": 562, "O": 224}, "rms_displacement_along_one_axis_at_298_K_Å": {"Co": 0.069, "Ge": 0.064, "Ru": 0.057, "O": 0.071}, "rms_displacement_along_one_axis_at_0_K_Å": {"Co": 0.04, "Ge": 0.036, "Ru": 0.031, "O": 0.052}, "rms_displacement_by_axis_at_298_K_Å": {"Co": {"c": 0.075, "perpendicular to c": 0.066}, "Ge": {"c": 0.072, "perpendicular to c": 0.059}, "Ru": {"c": 0.065, "perpendicular to c": 0.053}, "O": {"c": 0.074, "perpendicular to c": 0.07}}}, "ground_state": {"method": "r²SCAN+U", "program": "dft", "energy_above_hull_meV_per_atom": 99, "magnetic_order": "ferrimagnetic"}, "notes_on_the_results": {"notes": ["The zone's boundary is listed only where a wave doubles the cell. The softest mode there has 33% of its kinetic energy on Ru, 28% on O, 25% on Ge and 14% on Co, and moves the atoms mostly perpendicular to c.", "It's calculated as a metal, without LO–TO splitting, so if the real crystal has a gap, the top of each band of modes may be too low.", "The remaining notes are on the crystal's structure and ground state.", "The Co and Ru ions lie on a symmetry axis and, by a rough count from the net moment, may have their d level partly filled, and no run started from a Jahn–Teller distortion that alternates from ion to ion. So r²SCAN+U could have missed a gap that needs such a distortion, or an order of the orbitals or charges.", "The crystal comes out as a metal with its U, which suits insulators: a U favours moments, and an order of charges or orbitals that would open a gap can be missed.", "The ground state leaves out spin–orbit coupling, which is strong on Ru, and can change or remove the moments, and with them the order and any gap."]}, "run_times": {"this_property": ["r²SCAN+U single point, 48 runs (spin-polarised): from 14 s (18 atoms, 384 k-points) to 8.9 min (36 atoms, 192 k-points) on 16 vCPUs (Intel Xeon), summing to 3.7 h.", "phonopy, phonon spectrum and thermal properties from given force constants (18 atoms): 2 s on 4 vCPUs (AMD EPYC).", "phonopy, phonon density of states from given force constants (18 atoms): 2 s on 4 vCPUs (AMD EPYC).", "phonopy, phonon dispersion from given force constants (18 atoms): 2 s on 4 vCPUs (AMD EPYC).", "Together these used 59 vCPU-hours."]}}